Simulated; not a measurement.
{"fragment": "AlH2Cp", "formula": "AlC5H7", "abbreviations": {"Cp": "cyclopentadienyl, C5H5"}, "face": "θ-CuAl₂(101)", "about": "Part of a network of reactions for the thermal atomic layer deposition of CuAl2 on itself. The slab was cut from the crystal at rev-vdW-DF2's lattice (a = 6.044, c = 4.870 Å), and is 6.3 Å thick, with its lowest 42% of atoms held and Al and Cu outermost. In rev-vdW-DF2 its surface energy is 20% above that of the lowest face that was tried, (001), at chemical potentials midway between those of the film's equilibria with its two neighbouring solids. In rev-vdW-DF2's tests of this slab with Cl, CO and an adatom, a finer k-mesh than the energies' moved an energy of adsorption by up to 0.03 eV (2.5%), a wider cell (where the site was the same) by 0.01 eV (1.1%), and more held layers by 0.11 eV (10.4%), where the percentages are of those energies' mean size. By rev-vdW-DF2's static energies this ending would take up more Al even at the film's Al-poor limit, so a lone fragment here binds to a face that would probably be partly covered. The film is taken to be this form of the crystal, though it may grow in another, or be amorphous.", "method": "Plane-wave PAW DFT. rev-vdW-DF2 made the structures and vibrations, from starts that learned potentials proposed, and r²SCAN+rVV10, optB88-vdW and RPBE are single points on those structures. optB88-vdW is close kin to rev-vdW-DF2, so their agreement shows little, and RPBE has no dispersion, so it binds large fragments too weakly. A star marks what is adsorbed. Each fragment is alone in its cell on a clean face, where a film that grows is crowded and rough. Energies are electronic, with no zero-point energy unless they say so. The slab is Al48Cu24, with its lowest 30 atoms held, in a cell of 1.41 nm² by 22.5 Å, with a dipole correction. Its k-mesh is 2×2 shifted for structures and 3×3 shifted for energies, which are extrapolated from a Gaussian smearing of 0.2 eV. Each energy had a search for lower electronic states. rev-vdW-DF2's also tested for a magnet, and the other methods have spin only where it found one. Free molecules and solids were relaxed in rev-vdW-DF2 too, in cells and meshes of their own, and each method has one cutoff for them and the slab. Atoms count as bonded within 1.22 times the sum of their covalent radii plus 0.1 Å, and hollows of different stacking aren't told apart. Wavenumbers are with the slab held still, so by the reduced mass the stretch of a bond to one of its atoms is too low, by up to about half where that atom is much the lighter.", "search": "The learned potential PET-MAD relaxed 112 starts, which were made by docking it at random sites. It then tried 96 changes to the lowest. Another learned potential relaxed 144 more starts. DFT relaxed 6 of the proposed structures.", "known_errors": ["Against 9 binding energies of H, O and small molecules on Ru, Rh and Ir, derived from measurements, the mean absolute error was 0.33 eV (29% of the mean size) in rev-vdW-DF2, 0.49 (43%) in r²SCAN+rVV10, 0.33 (29%) in optB88-vdW and 0.29 (25%) in RPBE. In rev-vdW-DF2, all of them were too strong. RPBE's error is mostly that of NH₃ and two alkanes, which it binds too weakly or not at all. In rev-vdW-DF2, 7 differences between them of over 0.2 eV (0.61 on average) were 25% off, and 100% had the right sign. So rev-vdW-DF2 missed our pass mark (0.2 eV and 25%, with differences under 50% off and 85% right in sign). Trends between faces are barely tested. No measured case had a halogen, a precursor or a large ligand, or was on Mo or a compound.", "In all 26 whole reactions that were checked against tabulated enthalpies (of metal halides, carbonyls and RuO₄), all four methods put the way from the gaseous precursor to the film too far uphill, by a mean 1.6 to 1.9 eV a molecule (47% to 57% of the mean size). Their spread doesn't show this error, and how it's shared among the steps is unknown.", "A random 75 early fragments were searched again, about three times as hard and from another seed. In rev-vdW-DF2 that found a state over 0.1 eV lower (3% of a mean formation energy) in 6 of them, by at most 0.8 eV. The larger ones among them had had about 50 to 65 starts on PET-MAD, where later ones have 112."], "first_starts_that_became_something_else_on_PET-MAD": {"AlH(Cp)* + H*": 39, "AlH(CpH)*": 2, "Al(Cp)* + 2 H*": 1}, "adsorption_energy_eV": {"reaction": "AlH2Cp(g) → AlH2(Cp)*", "rev-vdW-DF2": -1.54, "r²SCAN+rVV10": -1.81, "optB88-vdW": -1.54, "RPBE": -0.56, "range": "1.25 eV, 92% of their mean size (0.27 eV without RPBE)", "signs": "agree"}, "formation_energy_eV": {"reaction": "Al(solid) + 5 CH4(g) → AlH2(Cp)* + 6.5 H2(g)", "rev-vdW-DF2": 5.04, "r²SCAN+rVV10": 5.6, "optB88-vdW": 4.87, "RPBE": 6.6, "range": "1.73 eV, 31% of their mean size (0.73 eV without RPBE)", "signs": "agree"}, "desorption": {"about": "Whole, by detailed balance with an ideal gas, assuming that every collision sticks with no barrier, on 15 sites a nm². It may react sooner. The adsorbate's atoms vibrate harmonically on a rigid slab, with imaginary modes and those under 50 cm⁻¹ raised to that, which understates the entropy of what is loosely bound.", "°C": [200, 300, 400], "rev-vdW-DF2_zero_point_change_on_adsorbing_eV": 0.02, "free_energy_of_adsorption_at_10_Pa_eV": {"rev-vdW-DF2": [-0.21, 0.05, 0.32], "r²SCAN+rVV10": [-0.49, -0.22, 0.04], "optB88-vdW": [-0.21, 0.05, 0.32], "RPBE": [0.77, 1.03, 1.3]}, "log10_rate_constant_per_s": {"rev-vdW-DF2": [1.6, 4.3, 6.2], "r²SCAN+rVV10": [-1.3, 2.0, 4.2], "optB88-vdW": [1.6, 4.3, 6.2], "RPBE": [12.1, 13.0, 13.6], "range": [13.4, 11.0, 9.4], "range_without_RPBE": [2.9, 2.3, 2.0]}}, "in_rev-vdW-DF2": {"bonded": "Al to 1 Al and 1 Cu; C to 1 Al (×2); H to 1 Al", "bonds_to_the_slab_Å": {"Al1–Cu(s)": [2.37], "Al1–Al(s)": [2.79], "C6–Al(s)": [2.42], "C8–Al(s)": [2.46], "H13–Al(s)": [1.77]}, "own_bonds_Å": {"Al1–C2": 2.55, "C2–C4": 1.4, "C4–C6": 1.42, "C6–C8": 1.43, "Al1–C10": 2.2, "C2–C10": 1.44, "C8–C10": 1.43, "Al1–H12": 1.6, "Al1–H13": 1.74}, "bader_charge_e": -0.27, "bader_charges_e": {"Al1": 2.01, "C2": -0.12, "C4": -0.04, "C6": -0.24, "C8": -0.22, "C10": -0.39}, "work_function_eV": {"clean": 4.6, "with_it": 4.28}, "d_band_centre_of_the_bonded_atoms_when_clean_eV": -3.3, "largest_move_of_a_slab_atom_Å": 0.23, "wavenumbers_cm-1": "44 57 67 110 124 159 207 243 322 420 512 582 583 619 728 761 766 806 821 843 879 987 996 1041 1056 1106 1164 1232 1312 1331 1354 1405 1432 1825 3076 3078 3108 3113 3133", "poses_and_their_eV_above_it_on_the_structures_mesh": [["Al to 1 Al and 1 Cu; C to 1 Al (×2); H to 1 Al", 0.0], ["Al to 2 Al and 1 Cu; H to 1 Al; H to 1 Al and 1 Cu", 0.0], ["Al to 2 Al and 1 Cu; H to 1 Al and 1 Cu; H to 1 Al", 0.0], ["Al to 1 Al and 1 Cu; H to 1 Al (×2)", 0.09], ["Al to 2 Al and 1 Cu; C to 1 Al; H to 1 Al (×2)", 0.18], ["Al to 2 Al and 1 Cu; H to 1 Al (×2)", 0.22]], "structure_Å": "Al1 0.00 0.00 1.73; C2 1.95 0.51 3.28; H3 1.40 1.28 3.83; C4 3.20 0.67 2.69; H5 3.77 1.60 2.63; C6 3.60 -0.57 2.14; H7 4.59 -0.79 1.74; C8 2.57 -1.52 2.37; H9 2.63 -2.60 2.22; C10 1.51 -0.84 3.07; H11 0.75 -1.36 3.66; H12 -1.15 0.53 2.69; H13 -0.61 -1.55 1.22; Al(s) -0.28 -1.63 -0.52; Cu(s) 0.82 0.75 -0.37; Al(s) 2.55 -0.90 -0.01"}, "run_times": ["a search for a fragment's poses with the learned potential PET-MAD (85 atoms): 621 s on 16 vCPUs (AMD EPYC).", "relaxations with a learned potential, and not DFT (85 atoms): 18 s on one shared H100.", "rev-vdW-DF2 relaxation of a slab, 7 runs (72 to 85 atoms): 53 to 589 s each on 16 vCPUs (AMD EPYC, Intel Xeon).", "rev-vdW-DF2 single point on a slab, with a search for lower electronic states, 4 runs (72 to 85 atoms): 18 to 469 s each on 16 vCPUs (AMD EPYC, Intel Xeon).", "r²SCAN+rVV10 single point on a slab, with a search for lower electronic states, 2 runs (72 to 85 atoms): 141 to 152 s each on 16 vCPUs (AMD EPYC, Intel Xeon).", "optB88-vdW single point on a slab, with a search for lower electronic states, 2 runs (72 to 85 atoms): 28 to 46 s each on 16 vCPUs (AMD EPYC).", "RPBE single point on a slab, with a search for lower electronic states, 2 runs (72 to 85 atoms): 21 to 35 s each on 16 vCPUs (AMD EPYC).", "rev-vdW-DF2 force constants of an adsorbate by finite differences in the DFT code, 3 runs (85 atoms): 236 to 441 s each on 16 vCPUs (AMD EPYC)."]}